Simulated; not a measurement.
{"formula": "Mn5Se8", "space_group": "P-3m1", "property": "electric field gradients and quadrupole couplings", "method": {"name": "r²SCAN", "program": "dft", "known_error": "In our tests on 74 crystals, none a known magnet or with a U, 83 quadrupole couplings lay typically 10% from the measured ones, but small ones can be far off, and in four salts with nearly degenerate d orbitals Fe's Mössbauer splittings were mostly 1.6 to 3 times too large."}, "notes": ["The gradients are for atoms at rest. Vzz is the tensor's principal value of largest size. A coupling is the size of eQVzz/h, for the isotope's tabulated quadrupole moment Q (Stone, IAEA, INDC(NDS)-0833, 2021). A site's number counts its element's sites in the structure's order.", "The gradients are those of the magnetic state, whose order, uneven filling of the orbitals or slight distortion can give a site a gradient or an asymmetry that the structure's symmetry forbids. Where it makes a site's atoms differ, the largest is given. An NQR line leaves out the hyperfine field of that order, which would split it.", "The remaining notes are on the crystal's structure and ground state.", "Without a U, r²SCAN can turn an insulating sulfide or selenide with moments into a metal, as r²SCAN did GaV₄S₈ in our tests, though most such metals had no gap in HSE06 either.", "r²SCAN can give a metal moments that are too large, or that the real one lacks, and can choose the wrong order.", "r²SCAN's large moments on Mn made several metals' volumes over 5% too large in our tests."], "caution": "Some of these results are doubtful; see the notes after them.", "values": {"sites": {"Mn1": {"Vzz_1e21_V_per_m2": 0.03}, "Mn2": {"Vzz_1e21_V_per_m2": -0.76, "asymmetry": 0.0, "Vzz_axis": "along c", "isotope": "55Mn", "quadrupole_coupling_size_MHz": 6.06, "highest_NQR_line_MHz": 1.82}, "Mn3": {"Vzz_1e21_V_per_m2": -2.37, "asymmetry": 0.12, "Vzz_axis": "towards a neighbouring Se", "isotope": "55Mn", "quadrupole_coupling_size_MHz": 18.9, "highest_NQR_line_MHz": 5.66}, "Se1": {"Vzz_1e21_V_per_m2": -2.17, "asymmetry": 0.0}, "Se2": {"Vzz_1e21_V_per_m2": 7.27, "asymmetry": 0.44}}}, "structure": {"cell": {"a": 7.319, "c": 6.078}, "sites": [["Mn", "1a", 0, 0, 0], ["Mn", "1b", 0, 0, 0.5], ["Mn", "3e", 0.5, 0, 0], ["Se", "2d", "1/3", "2/3", 0.2194], ["Se", "6i", 0.1648, 0.8352, 0.7591]], "relaxed_in": "r²SCAN", "starting_structure": "a calculated one, made by putting other elements into a structure from the Materials Project or the Crystallography Open Database and relaxing it with the learned potential PET-OMat"}, "ground_state": {"method": "r²SCAN", "program": "dft", "energy_above_hull_meV_per_atom": 25, "magnetic_order": "ferromagnetic"}, "notes_on_the_results": {"notes": ["At Mn1, a coarser mesh of k-points changes the gradient by 73%.", "By Löwdin's projections, Mn1's d orbitals hold 5.41 electrons, and dxy + dx²−y² − (dxz + dyz)/2 − dz² is 0.00, with z along the axis of Vzz; Mn2's d orbitals hold 5.36 electrons, and dxy + dx²−y² − (dxz + dyz)/2 − dz² is −0.04, with z along the axis of Vzz; Mn3's d orbitals hold 5.36 electrons, and dxy + dx²−y² − (dxz + dyz)/2 − dz² is 0.00, with z along the axis of Vzz. These counts move charge from anions to cations, so they compare only between sites with like neighbours, and to about 0.03 electron. A positive imbalance makes Vzz more positive, but uneven p orbitals, which aren't counted, often outweigh it.", "At Se1 and Se2, a coarser mesh of k-points may change the gradient by up to a quarter, or by 0.04 × 10²¹ V/m² where it is small.", "At Mn1 the asymmetry comes out as 0.00, with Vzz along c, and 55Mn's coupling and highest NQR line as 0.202 and 0.061 MHz. Only Vzz is given as a value, and it shows only that the gradient is near zero, since in a metal so small a one may be mostly the k-mesh's noise.", "The remaining notes are on the crystal's structure and ground state.", "Another structure of this formula, one built by analogy with a form of V₅Se₈, in space group C2/m, lies 7 meV per atom below the crystal.", "The Mn ions lie on a symmetry axis and, by a rough count from the net moment, may have their d level partly filled, and no run started from a Jahn–Teller distortion that alternates from ion to ion. So r²SCAN could have missed a gap that needs such a distortion, or an order of the orbitals or charges."]}, "run_times": {"this_property": ["r²SCAN single point with electric field gradients, 2 runs (13 atoms, spin-polarised): 43 s (384 k-points) and 72 s (825 k-points) on 16 vCPUs (AMD EPYC).", "r²SCAN single point (13 atoms, 384 k-points, spin-polarised): 53 s on 16 vCPUs (AMD EPYC).", "Together these used 45 vCPU-minutes."]}}